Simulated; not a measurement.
{"formula": "Ba3CrN3", "space_group": "P6_3/m", "property": "Raman spectrum", "method": {"name": "harmonic modes at Γ, from force constants by perturbation theory in r²SCAN", "program": "The DFT code, with our own scripts for the modes and their symmetries", "known_error": "In our tests on 8 metals, half of 23 measured Raman lines were met within 2.1%, but three were 13 to 15% off."}, "notes": ["Only a few kinds of bond are examined in naming a mode's motion, so it may also stretch others.", "The lines' areas aren't calculated.", "The k-points can move a metal's low modes far: in our tests a denser mesh raised one by half in one metal, and made a large imaginary one real in another."], "caution": "Some of these results are doubtful; see the notes after them.", "values": {"lines_allowed_by_symmetry": 11, "strongest_line_cm-1": null, "strongest_line_percent_of_area": null, "strongest_line_efficiency_1e-9_per_cm_per_sr": null, "total_efficiency_1e-9_per_cm_per_sr": null, "lines": [{"frequency_cm-1": 76, "symmetry": "E2g", "kinetic_energy_and_motion": "Ba 99%"}, {"frequency_cm-1": 84, "symmetry": "E1g", "kinetic_energy_and_motion": "Ba 97%"}, {"frequency_cm-1": 87, "symmetry": "Ag", "kinetic_energy_and_motion": "Ba 100%"}, {"frequency_cm-1": 101, "symmetry": "E2g", "kinetic_energy_and_motion": "Ba 87%"}, {"frequency_cm-1": 111, "symmetry": "Ag", "kinetic_energy_and_motion": "Ba 100%"}, {"frequency_cm-1": 168, "symmetry": "E2g", "kinetic_energy_and_motion": "Cr 48%, N 39%; shifts CrN₃ groups"}, {"frequency_cm-1": 217, "symmetry": "Ag", "kinetic_energy_and_motion": "N 100%; turns CrN₃ groups"}, {"frequency_cm-1": 230, "symmetry": "E1g", "kinetic_energy_and_motion": "N 97%; turns CrN₃ groups"}, {"frequency_cm-1": 381, "symmetry": "E2g", "kinetic_energy_and_motion": "N 90%; bends CrN₃ groups"}, {"frequency_cm-1": 819, "symmetry": "Ag", "kinetic_energy_and_motion": "N 100%; stretches Cr–N symmetrically"}, {"frequency_cm-1": 844, "symmetry": "E2g", "kinetic_energy_and_motion": "N 66%, Cr 34%; stretches Cr–N antisymmetrically"}], "optical_modes_by_where_symmetry_allows_them": {"Raman": "4Ag + 2E1g + 5E2g", "infrared": "2Au + 4E1u", "neither Raman nor infrared": "3Bg + 4Bu + 2E2u"}}, "structure": {"cell": {"a": 8.345, "c": 5.44}, "sites": [["Ba", "6h", 0.3616, 0.0794, 0.25], ["Cr", "2c", "1/3", "2/3", 0.25], ["N", "6h", 0.1354, 0.6801, 0.25]], "relaxed_in": "r²SCAN", "starting_structure": "a calculated one from the Materials Project"}, "ground_state": {"method": "r²SCAN", "program": "dft", "energy_above_hull_meV_per_atom": 0, "magnetic_order": "none"}, "notes_on_the_results": {"notes": ["In r²SCAN the crystal has no gap, so any laser would be in resonance.", "A separate calculation of its harmonic spectrum, by frozen waves, found no imaginary mode at its own wavevectors.", "The remaining notes are on the crystal's structure and ground state.", "The ground state's bands, in r²SCAN, touch or overlap only slightly, and that functional can close a real gap."]}, "run_times": {"this_property": ["r²SCAN DFPT Γ-point phonons with their ground state (14 atoms, 324 k-points): 18 min on 16 vCPUs (AMD EPYC)."]}}